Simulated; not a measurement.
{"formula": "KPbMnBr5", "space_group": "C2/c", "property": "band gap", "method": {"name": "HSE06, without phonons or spin–orbit coupling, but for the values that name the coupling", "program": "dft", "known_error": "In our tests on 44 magnetic insulators of 3d metals, HSE06 missed the measured gap, mostly an edge of absorption, by 0.7 eV on average, and was usually too wide."}, "notes": ["Excitations within a partly filled d shell can absorb light far below this gap.", "That is with the moments along c, and is only an estimate, since a magnet's band edges may be other states in the two methods.", "Coordinates of k are in the reciprocal axes of the conventional cell.", "The remaining notes are on the crystal's structure and ground state.", "r²SCAN+U+rVV10 can choose the wrong magnetic order, or give one to a crystal that really has none."], "structure": {"cell": {"a": 9.426, "b": 12.776, "c": 10.286, "beta": 112.99}, "sites": [["K", "4e", 0, 0.3592, 0.25], ["Pb", "4a", 0, 0, 0], ["Mn", "4e", 0, 0.6831, 0.25], ["Br", "4e", 0, 0.1083, 0.25], ["Br", "8f", 0.1382, 0.2083, 0.6337], ["Br", "8f", 0.1693, 0.4333, 0.9499]], "relaxed_in": "r²SCAN+U+rVV10 (U = 1.7 eV on Mn)", "starting_structure": "a calculated one from the Alexandria database"}, "values": {"band_gap_eV": 4.13, "gap_type": "indirect", "valence_top_at": "zone-boundary point k = (0, 1, 0)", "conduction_bottom_at": "Γ", "least_direct_gap_eV": 4.24, "least_direct_gap_at": "Γ", "band_gap_with_spin_orbit_eV": 3.45, "sizes_of_the_largest_moments_within_atomic_spheres_μB": {"Mn": 4.43}}, "ground_state": {"method": "r²SCAN+U+rVV10", "program": "dft", "energy_above_hull_meV_per_atom": 74, "band_gap_eV": 3.64, "band_gap_with_spin_orbit_eV": 2.95, "magnetic_order": "antiferromagnetic"}, "notes_on_the_results": {"notes": ["The gap with spin–orbit coupling is HSE06's, less the 0.68 eV that the coupling takes from the gap in r²SCAN+U+rVV10 on this structure."]}, "run_times": {"this_property": ["HSE06 single point with band energies (16 atoms, 12 k-points, bands at 4 k-points, spin-polarised): 1.7 min on 16 vCPUs (Intel Xeon).", "PBEsol+U single point (16 atoms, 9 k-points, spin-polarised): 19 s on 4 vCPUs (Intel Xeon).", "HSE06 single point (16 atoms, 12 k-points, spin-polarised): 43 s on 16 vCPUs (Intel Xeon).", "Together these used 40 vCPU-minutes."]}}